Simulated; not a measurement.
{"formula": "HoBi2O4Cl", "space_group": "P4/mmm", "property": "band gap", "method": {"name": "HSE06, without phonons or spin–orbit coupling, but for the values that name the coupling", "program": "our DFT code", "known_error": "In our tests on 56 compounds of Tl, Pb or Bi, HSE06 without spin–orbit coupling missed the measured gap by 0.5 eV on average, and was usually too wide."}, "notes": ["Real 4f levels can lie within the gap, and absorb light below it.", "In our tests on 16 gaps under 4 eV, HSE06 with the coupling was 0.2 eV narrower than measured on average, and it can be 1 eV narrower in an ionic crystal.", "The remaining notes are on the crystal's structure and ground state.", "Ho is calculated as trivalent, with its 4f electrons held in the core, so their moment and levels are left out. Its PAW file is pslibrary's, regenerated with an added f projector that was set by agreement with VASP.", "The ground state's values with spin–orbit coupling are our DFT code's without it, plus the changes that VASP finds in r²SCAN, since our DFT code can't add it with our PAW files that hold 4f electrons in the core."], "caution": "The crystal's structure or ground state is in some doubt; see the notes after the results.", "structure": {"cell": {"a": 3.848, "c": 8.965}, "sites": [["Ho", "1a", 0, 0, 0], ["Bi", "2h", 0.5, 0.5, 0.2766], ["O", "4i", 0, 0.5, 0.1523], ["Cl", "1b", 0, 0, 0.5]], "relaxed_in": "r²SCAN", "starting_structure": "a measured one from the Crystallography Open Database"}, "values": {"band_gap_eV": 2.43, "gap_type": "indirect", "valence_top_at": "R", "conduction_bottom_at": "Γ", "least_direct_gap_eV": 2.78, "least_direct_gap_at": "Γ", "band_gap_with_spin_orbit_eV": 2.27, "least_direct_gap_with_spin_orbit_eV": 2.63}, "ground_state": {"method": "r²SCAN", "program": "our DFT code", "energy_above_hull_meV_per_atom": 0, "band_gap_eV": 1.9, "band_gap_with_spin_orbit_eV": 1.74, "magnetic_order_without_4f_moments": "none"}, "notes_on_the_results": {"notes": ["The gap with spin–orbit coupling is HSE06's, less the 0.16 eV that the coupling takes from the gap in VASP's r²SCAN on this structure. That is only an estimate, and may be too wide, since VASP's band edges weren't searched for. The least direct gap with it is estimated in the same way. The coupling can't be added in our DFT code, since our PAW files with 4f electrons in the core are only scalar-relativistic.", "The remaining notes are on the crystal's structure and ground state.", "The ground state's band edges weren't searched for again with spin–orbit coupling, so its gap with that may be too wide."]}, "run_times": {"this_property": ["Our DFT code, HSE06 single point with band energies (8 atoms, 72 k-points, bands at 3 k-points): 1.9 min on 16 vCPUs (Intel Xeon)."]}}